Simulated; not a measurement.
{"formula": "TaSeS", "space_group": "P-3m1", "property": "magnetic moments under pressure", "method": {"name": "r²SCAN+rVV10, from cells of slightly less and more volume with the shape and atoms relaxed, at 0 K", "program": "dft", "known_error": "In our tests of r²SCAN on three strongly magnetic metals, the net moment's fall with pressure was within 12% of the measured one in two of them, but three times too small in YFe₂, and in 29 crystals whose d ln m/d ln V was 1 or more, another meta-GGA found no magnetic order in half, and typically differed by a factor of two in the rest."}, "notes": ["Its molecules, chains or layers are only weakly bound to one another, so the modulus, and any slope per GPa, is rough.", "The values leave out spin–orbit coupling.", "The remaining notes are on the crystal's structure and ground state.", "The magnetic orders were compared without spin–orbit coupling, which is strong on Ta, and can change which is lowest."], "caution": "The crystal's structure or ground state is in some doubt; see the notes after the results.", "values": {"log_moment_slope_with_log_volume": 0.82, "hydrostatic_bulk_modulus_GPa": 35.4}, "structure": {"cell": {"a": 3.392, "c": 12.592}, "sites": [["Ta", "2c", 0, 0, 0.2357], ["Se", "2d", "1/3", "2/3", 0.3716], ["S", "2d", "1/3", "2/3", 0.1163]], "relaxed_in": "r²SCAN+rVV10", "starting_structure": "a calculated one from the Alexandria database"}, "ground_state": {"method": "r²SCAN+rVV10", "program": "dft", "energy_above_hull_meV_per_atom": 6, "magnetic_order": "ferromagnetic", "kind_of_order_is_decided_in_this_method": false}, "notes_on_the_results": {"notes": ["With 2% less and more volume (steps of 0.02 in ln V), and the shape and atoms relaxed, in the same magnetic order, the pressure changes by +0.80 and −0.62 GPa, which is a bulk modulus of 35.4 GPa. Each 1% of volume changes a by 0.12% and c by 0.76%.", "The integral of the spin density's size, which is 0.25 μB per atom, changes by −1.52% when squeezed and by +1.78% when stretched, so d ln m/d ln V is 0.82. The net moment changes by −0.009 and +0.011 μB per formula unit.", "The remaining notes are on the crystal's structure and ground state.", "The crystal's relaxation began in space group C2/m with 6 atoms in the primitive cell, and ended within 0.03 Å of the higher symmetry of space group P-3m1.", "The magnetic order is undecided, since the lowest states are too close to rank with confidence. DFT often gives a metal weak moments that the real one lacks, so this one's may not be real.", "Spin–orbit coupling takes the ground state's density of states at the Fermi level from 0.45 to 0.59 per eV per atom."]}, "run_times": {"this_property": ["r²SCAN+rVV10 relaxation in a fixed cell, 9 runs (6 atoms, 720 k-points, spin-polarised): from 26 s (3 steps) to 73 s (5 steps) on 16 vCPUs (Intel Xeon), summing to 7.2 min."]}}